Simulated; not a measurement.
{"formula": "Ca5(PO4)3F", "space_group": "P6_3/m", "property": "relaxed structure and ground state", "method": {"name": "r²SCAN+D4", "program": "dft", "in_general": "The crystal is relaxed with density functional theory in a plane-wave PAW code, using r²SCAN+D4, with spin. That is r²SCAN, a meta-GGA functional, with the D4 correction for dispersion forces. DFT starts from a learned potential's guess (PET-MAD or PET-OMat) where that lies near the starting structure, and from the starting structure too where the guess goes far. A few collinear magnetic orders are tried wherever a moment survives, and the relaxation keeps the starting symmetry unless such an order lowers it. All this is at 0 K, for perfectly ordered crystals, without zero-point energy, spin–orbit coupling or a Hubbard U. D4 adds an attraction between pairs of atoms, whose strength goes by their elements, their numbers of neighbours and their estimated charges, and a term for triples. For many elements the pairs' strength can change abruptly with the number of neighbours, which put steps of up to 40 meV per atom in the energies of their measured crystals as we scaled the cells. Such steps turned up with Be, Na, Mg, K, Ca, Cr, Mn, Fe, Co, Ni, Rb, Sr, Tc, Ru, Pd, In, Sn, Cs, Ba, Eu, Re, Os, Tl and Pb, though seldom with some of them. Smaller ones, of up to about 7 meV per atom, also turned up with some of the other elements, most often Mo and W."}, "notes": ["The dispersion term of r²SCAN+D4 can change abruptly with an atom's number of neighbours. As we scaled measured crystals' cells, this put steps of up to 25 meV per atom in the energies of some with Ca. We didn't check this crystal or its elements' references for such a step. One could make its cell and energy wrong."], "values": {"volume_Å3_per_atom": 12.3, "density_g_per_cm3": 3.24, "formation_energy_eV_per_atom": -3.295, "band_gap_eV": 6.46, "least_direct_gap_eV": 6.51, "magnetic_order": "none"}, "structure": {"cell": {"a": 9.331, "c": 6.851}, "sites": [["Ca", "4f", "1/3", "2/3", 0.0008], ["Ca", "6h", 0.006, 0.248, 0.25], ["P", "6h", 0.3986, 0.3685, 0.25], ["O", "6h", 0.1581, 0.6733, 0.25], ["O", "6h", 0.5328, 0.1225, 0.25], ["O", "12i", 0.0859, 0.3414, 0.5693], ["F", "2a", 0, 0, 0.25]], "relaxed_in": "r²SCAN+D4", "starting_structure": "a measured one from the Crystallography Open Database", "before_relaxation": {"space_group": "P6_3/m", "cell": {"a": 9.372, "c": 6.883}, "sites": [["Ca", "4f", "1/3", "2/3", 0.0011], ["Ca", "6h", 0.0071, 0.249, 0.25], ["P", "6h", 0.3984, 0.369, 0.25], ["O", "6h", 0.1575, 0.6731, 0.25], ["O", "6h", 0.5335, 0.1211, 0.25], ["O", "12i", 0.084, 0.3411, 0.5708], ["F", "2a", 0, 0, 0.25]]}}, "measured": ["Measured at an unlisted temperature: a = 9.372 Å and c = 6.883 Å (source paper unknown; COD 2104755). The relaxed volume is 1.3% smaller. In the measured cell, the relaxed fractional coordinates put every atom within 0.02 Å of its measured place."], "notes_on_the_results": {"notes": ["Relaxed Ca₅(PO₄)₃F: space group P6_3/m, 42 atoms in the primitive cell, 12.30 Å³ per atom, 3.24 g/cm³", "Neighbours: Ca1 has 9 O (3 at 2.39, 3 at 2.43 and 3 at 2.79 Å). Ca2 has 1 F at 2.29 Å and 6 O at 2.33 to 2.69 Å [distorted CaFO₆ pentagonal bipyramid]. P has 4 O at 1.54 Å. O1 and O3 have 1 P at 1.54 Å and 3 Ca (2 at 2.33 to 2.47 and 1 at 2.69 to 2.79 Å). O2 has 1 P at 1.54 Å and 3 Ca (1 at 2.36 and 2 at 2.43 Å). F has 3 Ca at 2.29 Å. The shortest Ca–Ca distance is 3.41 Å.", "Formation energy: −3.295 eV per atom, from fcc Ca (space group Fm-3m), black P (space group Cmce; measured enthalpies start from red P or else from white P, which lies higher), O₂ molecules and F₂ molecules.", "Magnetism: no moments survive from a start with parallel spins.", "Band gap (r²SCAN+D4): 6.46 eV, indirect, from a point near k = (0.16, 0.16, 0) to Γ. At their nearest, the two edges' k-points lie 0.21 Å⁻¹ apart. The least direct gap is 6.51 eV, at Γ. Here k is in the reciprocal axes of the conventional cell."]}, "run_times": {"this_calculation": ["The learned potential PET-MAD, first guess at the structure, which DFT may not use (42 atoms): 18 s on 4 vCPUs (Intel Xeon).", "r²SCAN+D4 single point, 2 runs (42 atoms): 12 s (36 k-points, spin-polarised) and 22 s (96 k-points) on 16 vCPUs (AMD EPYC).", "r²SCAN+D4 relaxation (42 atoms, 36 k-points, 5 steps): 8 s on 16 vCPUs (AMD EPYC).", "r²SCAN+D4 single point with band energies, 2 runs (42 atoms, 36 k-points): 14 s (bands at 17 k-points) and 18 s (bands at 49 k-points) on 16 vCPUs (AMD EPYC).", "Together these used 21 vCPU-minutes."]}}